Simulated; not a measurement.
{"formula": "LuH3", "space_group": "P-3c1", "property": "orbital make-up of the electronic states", "method": {"name": "r²SCAN, with Löwdin's projections of the states", "program": "our DFT code", "known_error": "In our tests on 61 crystals, our DFT code and VASP agreed within 0.05 eV on a centre and 1 point on a share nine times in ten, but another choice of orbitals often changes a share by 10 to 60% of itself, and typically moves a centre by 0.1 eV, or by 0.3 for an early metal's d and 0.7 for a metal's p."}, "notes": ["Our DFT code projects the states on free atoms' orbitals, made orthogonal by Löwdin's method, and our own script averages over energy, so counts and shares are approximate.", "A shell's centre is the mean energy of the middle 80% of its filled states, over all its element's atoms, and its marks are the means around their 10% and 90% points. Its count includes its share of the bonds, so a formally empty shell has one too.", "Energies are from the Fermi level, and states are counted down to −12 eV, or −17 for Lu 5d. A shell may have gaps between its marks, so its centre is a mean and needn't be a level. Weight in a distant band can pull a mark far out, and the centre too.", "Densities of states are of both spins, and are converged to about 5%, except beside narrow peaks and in dips. Those at the Fermi level are averaged over about 0.1 eV, so beside a steep edge they take in its tail.", "The rest of the states lies in shells that aren't named, such as most elements' outer s, or in no orbital, as between the atoms. Most metals' empty p shells aren't projected on, so their neighbours' counts and shares take in part of that weight.", "The d shell of Lu is wide enough to take in part of the neighbours' states, so its weight in the filled states and at the Fermi level can be too high.", "r²SCAN puts Lu's filled 4f levels too high, so their centre is too shallow.", "These states are calculated without spin–orbit coupling, which would split Lu 4f."], "caution": "The crystal's structure or ground state is in some doubt; see the notes after the results.", "structure": {"cell": {"a": 6.101, "c": 6.387}, "sites": [["Lu", "6f", 0.3381, 0, 0.25], ["H", "2a", 0, 0, 0.25], ["H", "4d", "1/3", "2/3", 0.1883], ["H", "12g", 0.0345, 0.3546, 0.9104]], "relaxed_in": "r²SCAN", "starting_structure": "a calculated one from the Materials Project"}, "values": {"filled_shells": {"Lu 5d": {"electrons_per_atom": 2.1, "centre_eV": -4.28, "lower_mark_eV": -6.3, "upper_mark_eV": -2.5}, "Lu 4f": {"electrons_per_atom": 14.0, "centre_eV": -4.79, "lower_mark_eV": -5.0, "upper_mark_eV": -4.6}, "H 1s": {"electrons_per_atom": 1.1, "centre_eV": -4.72, "lower_mark_eV": -7.4, "upper_mark_eV": -2.6}}, "states_at_the_fermi_level_per_eV_per_atom": 0.013, "mean_states_per_eV_per_atom_in_ranges_from_the_fermi_level": {"−1.5 to 0 eV": 0.023, "−0.3 to 0 eV": 0.01, "0 to 0.3 eV": 0.012, "0 to 1.5 eV": 0.04}, "shares_at_the_fermi_level_percent": {"Lu 5d": 54, "H 1s": 43, "Lu 4f": 2, "the rest": 2}, "states_at_the_fermi_level_per_eV_per_atom_of_its_element": {"Lu 5d": 0.028, "Lu 4f": 0.001, "H 1s": 0.007}}, "ground_state": {"method": "r²SCAN", "program": "our DFT code", "energy_above_hull_meV_per_atom": 0, "magnetic_order": "none"}, "notes_on_the_results": {"notes": ["Within 1.5 eV of the Fermi level the density of states, per eV and atom and averaged over about 0.1 eV, is highest (0.09) at the upper end of that range. Within 1.5 eV of the Fermi level it is lowest (0.008) at −0.05 eV.", "The remaining notes are on the crystal's structure and ground state.", "The ground state's bands, in r²SCAN, touch or overlap only slightly, and that functional can close a real gap."]}, "run_times": {"this_property": ["Our DFT code, r²SCAN single point with density of states (24 atoms, 294 k-points, 1,859-point k-mesh for the density of states): 32 s on 16 vCPUs (AMD EPYC)."]}}